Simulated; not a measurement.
{"formula": "Si2(CN2)N2", "space_group": "Aea2", "property": "spontaneous polarisation and its reversal", "method": {"name": "r²SCAN, by the Berry phase along a path from a relaxed non-polar structure, at 0 K", "program": "The DFT code, with our own scripts for that structure, the path, the branch and the barrier", "known_error": "In our tests on 22 ferroelectric phases, the polarisation at 0 K was typically 28% from the one measured at finite temperature and usually too high, by half or more in all five with barriers under 5 meV per atom. At worst it was 6.6 times the measured one in SrBi₂Ta₂O₉ and 3.5 times in Sn₂P₂S₆, or 1.9 and 2.3 times other published values, which we took up only after seeing those misses. No measurement tests the barrier or the field."}, "notes": ["The polarisation by this route is the change from the reference, a non-polar structure halfway to the reversed crystal, on the one branch that the Berry phase follows over 7 points of a path from there to the crystal, which are interpolated and not relaxed. It is the charge that this route carries, and one that moves other atoms, or turns whole molecules, can give another size or the opposite sign.", "The reference was relaxed with its symmetry held, and is given with its own axes, origin and order of sites.", "The shifts of the crystal's sites run from the reference to the crystal, and are measured from the mean of the N atoms.", "The reference is the top of the path. Another route could be easier.", "The ideal field comes from the path's steepest slope of the energy against the polarisation, with the whole crystal turning over at once. Real crystals switch at far lower fields, by moving the walls between domains, if they don't break down first.", "The remaining notes are on the crystal's structure and ground state.", "The gap in r²SCAN is typically 20 to 30% too narrow, by our tests."], "structure": {"cell": {"a": 5.469, "b": 13.925, "c": 4.85}, "sites": [["Si", "8b", 0.0971, 0.2023, 0], ["C", "4a", 0, 0, 0.0488], ["N", "8b", 0.0289, 0.0856, 0.0552], ["N", "8b", 0.1257, 0.2281, 0.6544]], "relaxed_in": "r²SCAN", "starting_structure": "a calculated one from the Materials Project"}, "values": {"spontaneous_polarisation_μC_per_cm2": null, "switching_barrier_upper_bound_meV_per_atom": 248, "polar_well_depth_upper_bound_meV_per_atom": 240, "ideal_switching_field_upper_bound_MV_per_cm": 89.2, "polarisation_by_this_route_μC_per_cm2": 86.7, "its_components_along_the_axes_μC_per_cm2": {"c": -86.7}, "quanta_between_branches_μC_per_cm2": {"c": 42.1}, "shifts_along_the_polarisation_Å": {"Si": 0.51, "C": 0.27, "N1": 0.24, "N2": -0.24}, "reference_band_gap_eV": 3.93, "reference_energy_above_the_crystal_meV_per_atom": 248, "reference_structure": {"space_group": "Cmce", "cell": {"a": 3.813, "b": 14.529, "c": 5.723}, "sites": [["Si", "8f", 0, 0.1938, 0.0822], ["C", "4a", 0, 0, 0], ["N", "8f", 0, 0.0828, 0.9956], ["N", "8f", 0, 0.2125, 0.3885]]}}, "ground_state": {"method": "r²SCAN", "program": "dft", "energy_above_hull_meV_per_atom": 85, "magnetic_order": "none"}, "notes_on_the_results": {"notes": ["The polarisation is given as this route's and not as the crystal's, since a second route gives another, and might be the easier if its path were relaxed.", "The path has a gap at every point that was calculated.", "Another reference, in space group Ccce, lies 240 meV per atom above the crystal, so the polar well is at most that deep. Its unrelaxed path's barrier is 251 meV per atom. By that route the polarisation would be 39.6 μC/cm² along +c, since other atoms end in other places, and so more or less charge is carried across the crystal.", "Of three possible references that were found, DFT was given only the two that a learned potential, PET-OMat, chose after relaxing each itself. No value here is the potential's."]}, "run_times": {"this_property": ["The learned potential PET-OMat, screening of polarisation-switching paths (14 atoms, 3 paths): 19 s on 4 vCPUs (AMD EPYC).", "r²SCAN relaxation, 4 runs (14 atoms): from 6 s (60 k-points, 2 steps) to 39 s (75 k-points, 17 steps) on 4 vCPUs (AMD EPYC), summing to 90 s.", "r²SCAN relaxation (14 atoms, 216 k-points, 2 steps): 6 s on 16 vCPUs (AMD EPYC).", "r²SCAN single point (14 atoms, 240 k-points): 6 s on 4 vCPUs (AMD EPYC).", "r²SCAN single point with band energies, 4 runs (14 atoms): from 3 s (75 k-points, bands at 4 k-points) to 6 s (75 k-points, bands at 63 k-points) on 4 vCPUs (AMD EPYC), summing to 17 s.", "r²SCAN single point with band energies (14 atoms, 60 k-points, bands at 102 k-points): 4 s on 16 vCPUs (Intel Xeon).", "r²SCAN single point with Berry-phase polarisation, 14 runs (14 atoms): from 10 s (5×5×5 k-mesh) to 57 s (245 k-points) on 4 vCPUs (AMD EPYC), summing to 6.7 min.", "Together these used 38 vCPU-minutes."]}}